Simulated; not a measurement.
{"formula": "Cs5PtSb2", "space_group": "R-3m", "property": "magnetic ground state among collinear orders", "method": {"name": "r²SCAN+rVV10", "program": "dft", "known_error": "On metals with no moment on V to Ni or in an f shell in our tests, it told rightly whether a magnet has a net moment or is an antiferromagnet in 4 of 7, gave moments to 7 of 18 that have no magnetic order, and made weak magnets' moments several times too large. Its competing phases and elements may have used any of our builds. Put on one zero, their energies agreed within 0.13 meV per atom in nine of ten, but about one magnetic run in fifty ended in another state."}, "notes": ["The moments are spins alone, and a site's is that within a sphere whose radius is about 0.4 of its atom's shortest bond.", "The values with spin–orbit coupling rest on a further run, with no atom moved and the spins started along c. All the others leave it out.", "r²SCAN+rVV10 can give a metal moments that are too large, or that the real one lacks, and can choose the wrong order."], "caution": "Some of these results are doubtful; see the notes after them.", "structure": {"cell": {"a": 6.338, "c": 29.467}, "sites": [["Cs", "3a", 0, 0, 0], ["Cs", "6c", 0, 0, 0.1429], ["Cs", "6c", 0, 0, 0.2807], ["Pt", "3b", 0, 0, 0.5], ["Sb", "6c", 0, 0, 0.4124]], "relaxed_in": "r²SCAN+rVV10", "starting_structure": "a calculated one from the Open Quantum Materials Database"}, "values": {"magnetic_order": "ferromagnetic", "kind_of_order_is_decided_in_this_method": false, "net_moment_μB_per_formula_unit": 0.98, "magnetisation_T": 0.033, "site_moments_μB": {"Pt": 0.28, "Sb": 0.08}, "spin_polarisation_at_fermi_level_percent": -88, "with_spin_orbit": {"sizes_of_spin_moments_μB": {"Pt": 0.26}, "net_spin_moment_μB_per_formula_unit": 0.88}, "without_it_on_the_same_k_points": {"sizes_of_spin_moments_μB": {"Pt": 0.28}, "net_spin_moment_μB_per_formula_unit": 0.99}, "list_of_orders": [{"order": "parallel spins", "energy_meV_per_magnetic_atom": 0}, {"order": "spins opposed in none of the Pt–Pt pairs at 6.34 Å and all at 10.48 Å", "energy_meV_per_magnetic_atom": 0.8}, {"order": "spins opposed in 2/3 of the Pt–Pt pairs at 6.34 Å and 2/3 at 10.48 Å", "energy_meV_per_magnetic_atom": 6.9}, {"order": "spins opposed in 2/3 of the Pt–Pt pairs at 6.34 Å and half at 10.48 Å", "energy_meV_per_magnetic_atom": 12.5}]}, "ground_state": {"method": "r²SCAN+rVV10", "program": "dft", "energy_above_hull_meV_per_atom": 15}, "notes_on_the_results": {"notes": ["By their coarse meshes of k-points, the list's energies can be several meV off.", "The polarisation is averaged over about 0.1 eV, and is negative since it favours the minority spin.", "The magnetic order is undecided, since the lowest states are too close to rank with confidence. One of them has opposed spins and no net moment, and the values are for another.", "This is the lowest state found from six collinear starts. The list's distances and energies, per Pt, are from rougher runs with fewer k-points, on the structure relaxed from parallel spins. With the full k-points, and relaxed only where that promised a gain, the best other state lies 0.7 meV per Pt higher. Most of the moment lies outside the spheres of the atoms that count as magnetic, so these energies aren't couplings between those atoms' spins. The list leaves out further states, from +16.1 up.", "The majority spin has a gap of 1.16 eV, with the Fermi level within 0.05 eV of its lower edge.", "Spin–orbit coupling takes the ground state's density of states at the Fermi level from 0.56 to 0.27 per eV per atom. So large a change may come from a sharp peak, and is then unreliable."]}}